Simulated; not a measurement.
{"formula": "Y4BiAs2Se", "space_group": "P2/m", "property": "Bader charges", "method": {"name": "r²SCAN+rVV10, with Bader's analysis of the density", "program": "our DFT code", "known_error": "In our tests on over 100 crystals, our DFT code's and VASP's mean charges of an element differed by 0.01 e in the median, and by about 0.3 e at most, in perchlorates, where our DFT code's match a calculation with all the electrons."}, "notes": ["A Bader charge is not an oxidation state: in a salt it's usually smaller, and in an alloy it also counts how the atoms share the space.", "Our own script averages the atoms' charges, and gives any maximum of the density on a bond between two like atoms of a non-metal or metalloid to those atoms.", "Electrons between the atoms, as in an electride, count as an atom's unless the density has a maximum there.", "The values leave out spin–orbit coupling."], "values": {"mean_charges_e": {"Y": 1.77, "Bi": -1.69, "As": -1.94, "Se": -1.51}, "mean_basin_volumes_Å3": {"Y": 16.1, "Bi": 40.6, "As": 34.1, "Se": 33.9}}, "structure": {"cell": {"a": 7.226, "b": 4.169, "c": 7.284, "beta": 109.26}, "sites": [["Y", "2m", 0.2489, 0, 0.734], ["Y", "2n", 0.2611, 0.5, 0.269], ["Bi", "1a", 0, 0, 0], ["As", "1f", 0, 0.5, 0.5], ["As", "1g", 0.5, 0, 0.5], ["Se", "1e", 0.5, 0.5, 0]], "relaxed_in": "r²SCAN+rVV10", "starting_structure": "a calculated one from the Alexandria database"}, "ground_state": {"method": "r²SCAN+rVV10", "program": "our DFT code", "energy_above_hull_meV_per_atom": 36, "magnetic_order": "none"}, "run_times": {"this_property": ["Our DFT code, r²SCAN+rVV10 single point with Bader charges (8 atoms, 420 k-points): 16 s on 16 vCPUs (AMD EPYC)."]}}